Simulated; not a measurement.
{"layers_of": "CHC", "formula": "C2H", "series": "Only the coverage changes.", "face": "hexagonal MoSi₂(10-11)", "about": "Part of a network of reactions for the thermal atomic layer deposition of MoSi2 on itself. The slab was cut from the crystal at rev-vdW-DF2's lattice (a = 4.612, c = 6.600 Å), and is 6.8 Å thick, with its lowest 45% of atoms held and Si outermost. In rev-vdW-DF2 it had the lowest surface energy, by only 0.7%, of 24 endings of 6 low-index faces that aren't polar, each in its smallest cell, at chemical potentials midway between those of the film's equilibria with its two neighbouring solids. In rev-vdW-DF2's tests of this slab with Cl, CO and an adatom, a finer k-mesh than the energies' moved an energy of adsorption by up to 0.02 eV (1.5%), a wider cell (where the site was the same) by 0.02 eV (1.3%), and more held layers by 0.03 eV (2.0%), where the percentages are of those energies' mean size. The solid MoSi2 of a cycle's reactions is the usual form, against which this one's static energy is +0.028 eV an atom in rev-vdW-DF2. The film is taken to be this form of the crystal, though it may grow in another, or be amorphous.", "method": "Plane-wave PAW DFT in our DFT code. rev-vdW-DF2 made the structures and vibrations, from starts that learned potentials proposed, and r²SCAN+rVV10, optB88-vdW and RPBE are single points on those structures. optB88-vdW is close kin to rev-vdW-DF2, so their agreement shows little. RPBE has no dispersion, so it binds large fragments too weakly, to the slab and to each other. A star marks what is adsorbed. Energies are electronic, with no zero-point energy unless they say so. PET-MAD ran with D3 dispersion. The slab is Mo18Si42, with its lowest 27 atoms held, in a cell of 1.07 nm² by 25 Å, with a dipole correction. Its k-mesh is 2×2 shifted for structures and 3×3 for energies, which are extrapolated from a Gaussian smearing of 0.2 eV. Each energy had a search for lower electronic states. rev-vdW-DF2's also tested for a magnet, and the other methods have spin only where it found one. Each layer is the lowest that was found with every copy whole and touching the slab, and with no atom of the slab over about 1.8 Å from its site. It has to repeat with the cell, so an order that doesn't fit is missed. Copies may not come within bonding distance, of about 1.25 single bonds, except by metal, Si or B atoms, or as bare P. Nothing here tests a layer against breaking up, or against a compound of the film.", "known_errors": ["Against 9 binding energies of H, O and small molecules on Ru, Rh and Ir, derived from measurements, the mean absolute error was 0.33 eV (29% of the mean size) in rev-vdW-DF2, 0.49 (43%) in r²SCAN+rVV10, 0.33 (29%) in optB88-vdW and 0.29 (25%) in RPBE. In rev-vdW-DF2, all of them were too strong. RPBE's error is mostly that of NH₃ and two alkanes, which it binds too weakly or not at all. In rev-vdW-DF2, 7 differences between them of over 0.2 eV (0.61 on average) were 25% off, and 100% had the right sign. So rev-vdW-DF2 missed our pass mark (0.2 eV and 25%, with differences under 50% off and 85% right in sign). Trends between faces are barely tested. No measured case had a halogen, a precursor or a large ligand, or was on Mo or a compound.", "Against the 7 densest layers seen in vacuum on Ru and Rh, the mean absolute error was 0.10 of a layer (17% of the mean size) in rev-vdW-DF2, 0.14 (23%) in r²SCAN+rVV10, 0.10 (17%) in optB88-vdW and 0.08 (14%) in RPBE. Ours end where one more molecule binds by under 30 kT, partly at assumed temperatures, and Cl's and Br's were 56% and 31% too dense in rev-vdW-DF2, though slow sticking may limit the measured ones. Against 2 measured falls of binding with coverage on Ru, the mean absolute error was 0.18 eV (41% of the mean size) in rev-vdW-DF2, 0.15 (34%) in r²SCAN+rVV10, 0.18 (40%) in optB88-vdW and 0.07 (16%) in RPBE. So rev-vdW-DF2 met our pass mark (20% in the layers, and 0.2 eV and 50% in the falls). No measured case was of a large ligand, or on Mo or a compound.", "For 42 random fragments and faces, a search twice as long from another seed differed by 0.010 eV a copy on average over 216 counts (4% of their mean change with coverage), and 0.24 at worst, where no atom of the slab had moved by over 0.8 Å. Where one had, it was 0.037 eV a copy on average over 69 counts (11% of their mean change with coverage), and 0.23 at worst.", "In 54 random cases with no spin in the narrower cells, VASP's r²SCAN+rVV10 gave the changes in a copy's mean energy with coverage within 0.011 eV of this program's on average (2.4% of their mean size), and 0.05 eV at worst."], "search": "At each count the learned potential PET-MAD began 64 to 112 relaxations, of ordered and random arrangements and of changes to the lowest. Another learned potential also ranked the lowest, with short anneals. DFT relaxed up to 4 of each count, and a lower one may exist.", "reaction": "2 CH4(g) → CHC* + 3.5 H2(g)", "how_to_read": "A further copy's energy is the mean for those added since the row before. Structures have z from the clean slab's highest atom. Distances between copies leave out H. Only the last listed copy vibrates, with everything else still, and it needn't be a typical one.", "clean_face_in_rev-vdW-DF2": {"sides_Å": [[10.36, 0.0], [-1.12, 10.3]], "repeats_of_its_smallest_cell": 3, "work_function_eV": 5.07, "highest_atoms_Å": "Si 7.35 4.27 -2.24; Si 4.27 0.84 -2.24; Si 0.07 7.71 -2.24; Mo 5.42 5.99 -2.35; Mo 2.34 2.56 -2.35; Mo 8.50 9.43 -2.35; Mo 9.78 3.63 -1.65; Mo 6.70 0.19 -1.65; Mo 2.50 7.06 -1.65; Mo 5.26 3.06 -1.21; Mo 1.06 9.92 -1.21; Mo 8.34 6.49 -1.21; Si 0.32 1.28 -1.00; Si 6.47 8.15 -1.00; Si 3.40 4.71 -1.00; Si 7.66 2.41 -0.60; Si 3.46 9.27 -0.60; Si 0.38 5.84 -0.60; Si 1.50 3.45 0.00; Si 8.78 0.02 0.00; Si 4.57 6.89 0.00; Si 6.31 5.17 0.00; Si 3.23 1.74 0.00; Si 9.38 8.61 0.00"}, "layers": [{"copies": 1, "per_nm²": 0.9, "each_further_copy_eV": {"rev-vdW-DF2": 2.29, "r²SCAN+rVV10": 2.52, "optB88-vdW": 2.29, "RPBE": 3.09, "range": "0.80 eV, 31% of their mean size (0.23 eV without RPBE)", "signs": "agree"}, "in_rev-vdW-DF2": {"copies_by_their_bonds": {"C to 1 Mo and 1 Si; C to 1 Mo and 2 Si": 1}, "bonds_to_the_slab_Å": {"C–Mo": "2.29 to 2.37", "C–Si": "1.85 to 1.89"}, "mean_bader_charge_e": -2.31, "work_function_eV": 4.96, "largest_move_of_a_slab_atom_Å": 0.43, "the_last_copy's_wavenumbers_cm-1": "322 453 496 596 655 782 1149 1279 3008", "structure_Å": "C 2.93 5.86 0.19; C 1.67 6.42 0.43; H 1.57 7.26 1.13"}}, {"copies": 2, "per_nm²": 1.9, "each_further_copy_eV": {"rev-vdW-DF2": 2.52, "r²SCAN+rVV10": 2.78, "optB88-vdW": 2.53, "RPBE": 3.32, "range": "0.80 eV, 29% of their mean size (0.26 eV without RPBE)", "signs": "agree"}, "mean_of_all_copies_eV": {"rev-vdW-DF2": 2.41, "r²SCAN+rVV10": 2.65, "optB88-vdW": 2.41, "RPBE": 3.21}, "in_rev-vdW-DF2": {"copies_by_their_bonds": {"C to 1 Mo and 1 Si; C to 1 Mo and 2 Si": 2}, "bonds_to_the_slab_Å": {"C–Mo": "2.27 to 2.37", "C–Si": "1.83 to 1.88"}, "to_the_nearest_other_copy_Å": "4.62", "mean_bader_charge_e": -2.33, "work_function_eV": 4.89, "largest_move_of_a_slab_atom_Å": 0.44, "the_last_copy's_wavenumbers_cm-1": "327 451 494 600 656 780 1136 1270 3013", "structure_Å": "C 5.98 9.16 0.20; C 4.74 9.78 0.46; H 4.67 10.59 1.19; C 10.25 2.48 0.19; C 8.99 3.07 0.44; H 8.91 3.92 1.13"}}, {"copies": 3, "per_nm²": 2.8, "each_further_copy_eV": {"rev-vdW-DF2": 2.92, "r²SCAN+rVV10": 3.17, "optB88-vdW": 2.95, "RPBE": 3.63, "range": "0.71 eV, 22% of their mean size (0.25 eV without RPBE)", "signs": "agree"}, "mean_of_all_copies_eV": {"rev-vdW-DF2": 2.58, "r²SCAN+rVV10": 2.82, "optB88-vdW": 2.59, "RPBE": 3.35}, "in_rev-vdW-DF2": {"copies_by_their_bonds": {"C to 1 Mo and 1 Si; C to 1 Mo and 2 Si": 2, "C to 1 Mo and 2 Si; C to 2 Si": 1}, "bonds_to_the_slab_Å": {"C–Mo": "2.30 to 2.35", "C–Si": "1.84 to 1.94"}, "to_the_nearest_other_copy_Å": "3.21 to 4.58", "mean_bader_charge_e": -2.49, "work_function_eV": 4.66, "largest_move_of_a_slab_atom_Å": 0.43, "the_last_copy_is_bonded": "C to 1 Mo and 1 Si; C to 1 Mo and 2 Si", "the_last_copy's_wavenumbers_cm-1": "322 461 504 607 658 774 1138 1279 3014", "structure_Å": "C 10.04 2.24 0.12; C 8.83 1.70 0.81; H 8.69 1.89 1.88; C 6.05 9.32 0.21; C 4.80 9.93 0.44; H 4.71 10.77 1.13; C 2.92 5.76 0.20; C 1.69 6.40 0.45; H 1.62 7.22 1.17"}}, {"copies": 5, "per_nm²": 4.7, "each_further_copy_eV": {"rev-vdW-DF2": 2.99, "r²SCAN+rVV10": 3.35, "optB88-vdW": 3.01, "RPBE": 3.68, "range": "0.69 eV, 21% of their mean size (0.36 eV without RPBE)", "signs": "agree"}, "mean_of_all_copies_eV": {"rev-vdW-DF2": 2.74, "r²SCAN+rVV10": 3.03, "optB88-vdW": 2.76, "RPBE": 3.48}, "in_rev-vdW-DF2": {"copies_by_their_bonds": {"C to 1 Mo and 2 Si; C to 2 Si": 3, "C to 1 Mo and 1 Si; C to 2 Mo and 1 Si": 2}, "bonds_to_the_slab_Å": {"C–Mo": "2.01 to 2.36", "C–Si": "1.84 to 2.20"}, "to_the_nearest_other_copy_Å": "2.81 to 3.20", "mean_bader_charge_e": -2.29, "work_function_eV": 4.07, "largest_move_of_a_slab_atom_Å": 0.5, "the_last_copy_is_bonded": "C to 1 Mo and 1 Si; C to 2 Mo and 1 Si", "the_last_copy's_wavenumbers_cm-1": "272 337 443 501 560 692 1060 1255 3031", "structure_Å": "C 10.11 2.25 0.19; C 8.85 1.68 0.84; H 8.70 1.86 1.92; C 2.78 5.73 0.18; C 1.54 5.13 0.85; H 1.36 5.36 1.91; C 5.89 9.10 0.20; C 4.61 8.59 0.83; H 4.41 8.84 1.88; C 5.84 1.33 -0.03; C 4.78 1.87 0.71; H 4.96 2.43 1.64; C 8.85 4.76 -0.05; C 7.86 5.38 0.71; H 8.05 5.88 1.66"}}, {"copies": 6, "per_nm²": 5.6, "each_further_copy_eV": {"rev-vdW-DF2": 3.84, "r²SCAN+rVV10": 4.14, "optB88-vdW": 3.73, "RPBE": 4.28, "range": "0.55 eV, 14% of their mean size (0.41 eV without RPBE)", "signs": "agree"}, "mean_of_all_copies_eV": {"rev-vdW-DF2": 2.93, "r²SCAN+rVV10": 3.22, "optB88-vdW": 2.92, "RPBE": 3.61}, "in_rev-vdW-DF2": {"copies_by_their_bonds": {"C to 1 Mo and 2 Si; C to 2 Si": 3, "C to 1 Mo and 1 Si; C to 2 Mo and 1 Si": 2, "C to 1 Si": 1}, "bonds_to_the_slab_Å": {"C–Mo": "1.99 to 2.39", "C–Si": "1.83 to 2.26"}, "to_the_nearest_other_copy_Å": "2.77 to 3.14", "mean_bader_charge_e": -2.02, "work_function_eV": 3.97, "largest_move_of_a_slab_atom_Å": 0.5, "the_last_copy_is_bonded": "C to 1 Si", "the_last_copy's_wavenumbers_cm-1": "72 92 267 316 431 621 626 2010 3363", "structure_Å": "C 10.09 2.24 0.22; C 8.80 1.72 0.84; H 8.61 1.90 1.90; C 2.80 5.68 0.19; C 1.53 5.13 0.84; H 1.35 5.35 1.91; C 5.85 9.13 0.20; C 4.60 8.56 0.86; H 4.43 8.79 1.92; C 8.79 4.67 -0.08; C 7.82 5.28 0.70; H 8.03 5.79 1.64; C 1.63 8.22 -0.09; C 0.60 8.75 0.68; H 0.78 9.28 1.63; C 8.40 8.34 1.96; C 7.99 8.27 3.11; H 7.61 8.22 4.11"}}, {"copies": 7, "per_nm²": 6.6, "each_further_copy_eV": {"rev-vdW-DF2": 3.09, "r²SCAN+rVV10": 3.47, "optB88-vdW": 3.11, "RPBE": 3.95, "range": "0.86 eV, 25% of their mean size (0.38 eV without RPBE)", "signs": "agree"}, "mean_of_all_copies_eV": {"rev-vdW-DF2": 2.95, "r²SCAN+rVV10": 3.25, "optB88-vdW": 2.95, "RPBE": 3.66}, "in_rev-vdW-DF2": {"copies_by_their_bonds": {"C to 1 Mo and 2 Si; C to 2 Si": 3, "C to 1 Mo and 1 Si; C to 2 Mo and 1 Si": 3, "C to 1 Si": 1}, "bonds_to_the_slab_Å": {"C–Mo": "1.99 to 2.40", "C–Si": "1.84 to 2.22"}, "to_the_nearest_other_copy_Å": "2.76 to 2.87", "mean_bader_charge_e": -2.03, "work_function_eV": 3.84, "largest_move_of_a_slab_atom_Å": 0.52, "the_last_copy_is_bonded": "C to 1 Si", "the_last_copy's_wavenumbers_cm-1": "66 96 262 317 430 615 628 2002 3359", "structure_Å": "C 10.14 2.24 0.20; C 8.91 1.69 0.88; H 8.76 1.84 1.95; C 2.83 5.67 0.20; C 1.56 5.12 0.86; H 1.38 5.37 1.92; C 5.92 9.08 0.22; C 4.65 8.55 0.87; H 4.48 8.80 1.93; C 5.95 1.43 0.09; C 4.79 1.92 0.72; H 4.88 2.52 1.63; C 8.86 4.67 -0.04; C 7.87 5.29 0.71; H 8.05 5.79 1.67; C 1.71 8.23 -0.06; C 0.64 8.71 0.70; H 0.80 9.25 1.64; C 8.45 8.35 1.96; C 8.06 8.30 3.12; H 7.70 8.28 4.12"}}, {"copies": 9, "per_nm²": 8.4, "mean_of_all_copies_eV": {"rev-vdW-DF2": 3.21, "r²SCAN+rVV10": 3.49, "optB88-vdW": 3.15, "RPBE": 3.85}, "in_rev-vdW-DF2": {"copies_by_their_bonds": {"C to 1 Si": 3, "C to 1 Mo and 1 Si (×2)": 2, "C to 1 Mo and 1 Si; C to 1 Mo and 2 Si": 2, "C to 1 Mo and 1 Si; C to 2 Mo and 1 Si": 1, "C to 1 Mo and 2 Si; C to 2 Si": 1}, "bonds_to_the_slab_Å": {"C–Mo": "2.06 to 2.52", "C–Si": "1.81 to 1.94"}, "to_the_nearest_other_copy_Å": "2.91 to 3.15", "mean_bader_charge_e": -1.69, "work_function_eV": 3.77, "largest_move_of_a_slab_atom_Å": 1.29, "the_last_copy_is_bonded": "C to 1 Si", "the_last_copy's_wavenumbers_cm-1": "63 123 257 303 456 615 668 2041 3378", "structure_Å": "C 4.39 2.81 0.50; C 5.45 3.49 1.03; H 6.11 3.07 1.81; C 1.72 8.37 0.17; C 0.53 8.80 0.77; H 0.57 9.43 1.67; C 4.27 7.33 2.05; C 4.39 7.69 3.20; H 4.49 8.04 4.21; C 7.96 7.13 0.71; C 7.44 5.94 1.08; H 7.80 5.44 2.00; C 5.99 9.20 0.18; C 4.78 9.88 0.45; H 4.75 10.69 1.20; C 10.21 2.58 0.23; C 8.93 3.12 0.36; H 8.75 3.90 1.11; C 2.68 5.49 0.20; C 1.43 5.13 0.95; H 1.27 5.74 1.86; C 1.06 3.06 3.07; C 1.08 3.06 4.29; H 1.09 3.04 5.36; C 9.06 0.36 1.88; C 9.28 0.56 3.07; H 9.51 0.76 4.09"}}, {"copies": 10, "per_nm²": 9.4, "mean_of_all_copies_eV": {"rev-vdW-DF2": 3.32, "r²SCAN+rVV10": 3.63, "optB88-vdW": 3.28, "RPBE": 3.97}, "in_rev-vdW-DF2": {"copies_by_their_bonds": {"C to 1 Mo and 2 Si; C to 2 Si": 3, "C to 1 Mo and 1 Si; C to 2 Mo and 1 Si": 3, "C to 1 Si": 3, "C to 2 Si": 1}, "bonds_to_the_slab_Å": {"C–Mo": "1.95 to 2.40", "C–Si": "1.82 to 2.39"}, "to_the_nearest_other_copy_Å": "2.71 to 2.93", "mean_bader_charge_e": -1.65, "work_function_eV": 3.41, "largest_move_of_a_slab_atom_Å": 1.54, "the_last_copy_is_bonded": "C to 1 Si", "the_last_copy's_wavenumbers_cm-1": "78 101 284 314 435 634 641 2037 3366", "structure_Å": "C 10.02 2.19 0.20; C 8.73 1.70 0.85; H 8.55 1.91 1.91; C 2.77 5.62 0.23; C 1.45 5.15 0.84; H 1.29 5.33 1.91; C 5.81 9.09 0.14; C 4.64 8.54 0.91; H 4.87 8.42 1.99; C 5.57 1.09 -0.31; C 4.78 1.76 0.60; H 5.12 2.09 1.59; C 8.74 4.66 -0.15; C 7.79 5.25 0.65; H 8.02 5.73 1.61; C 1.66 8.15 0.15; C 0.41 8.60 0.68; H 0.44 9.12 1.65; C 2.17 2.10 1.81; C 1.92 2.42 2.97; H 1.63 2.72 3.96; C 5.28 4.81 2.00; C 4.92 4.72 3.16; H 4.58 4.65 4.18; C 8.20 8.35 1.87; C 7.76 8.28 3.01; H 7.34 8.24 3.99; C 2.56 9.70 2.61; C 2.47 9.86 3.81; H 2.37 10.01 4.87"}}, {"copies": 13, "per_nm²": 12.2, "mean_of_all_copies_eV": {"rev-vdW-DF2": 3.55, "r²SCAN+rVV10": 3.88, "optB88-vdW": 3.44, "RPBE": 4.19}, "in_rev-vdW-DF2": {"copies_by_their_bonds": {"C to 1 Si": 5, "C to 1 Mo and 1 Si (×2)": 2, "C to 1 Si; C to 2 Si": 1, "C to 1 Mo and 2 Si; C to 2 Si": 1, "C to 2 Si; C to 3 Mo and 1 Si": 1, "C to 2 Mo and 1 Si; C to 2 Mo and 2 Si": 1, "C to 2 Si": 1, "C to 1 Mo and 1 Si; C to 1 Mo and 2 Si": 1}, "bonds_to_the_slab_Å": {"C–Mo": "1.97 to 2.63", "C–Si": "1.82 to 2.15"}, "to_the_nearest_other_copy_Å": "2.76 to 3.01", "mean_bader_charge_e": -1.51, "work_function_eV": 3.45, "largest_move_of_a_slab_atom_Å": 1.63, "the_last_copy_is_bonded": "C to 1 Si", "the_last_copy's_wavenumbers_cm-1": "88 114 294 308 439 630 645 2044 3369", "structure_Å": "C 7.17 3.82 2.38; C 7.72 3.50 3.42; H 8.20 3.20 4.34; C -0.62 8.28 3.27; C -0.30 8.43 4.44; H -0.04 8.55 5.47; C 9.32 0.88 0.99; C 9.73 1.89 1.79; H 9.55 1.86 2.87; C 0.28 9.09 0.64; C 1.44 9.62 0.98; H 1.84 9.95 1.95; C 5.87 9.14 0.25; C 4.53 8.62 0.79; H 4.41 8.67 1.88; C 1.44 1.84 -0.63; C 1.95 2.24 0.75; H 1.80 1.45 1.52; C 5.10 1.13 0.09; C 6.43 1.55 0.38; H 6.81 1.63 1.42; C 6.56 9.81 3.11; C 6.05 9.97 4.21; H 5.61 10.13 5.17; C 4.15 2.50 2.60; C 4.27 2.52 3.81; H 4.41 2.55 4.88; C 5.29 5.85 1.84; C 5.13 6.39 2.94; H 4.95 6.94 3.85; C 7.67 5.88 0.46; C 8.87 6.46 0.97; H 9.50 5.78 1.57; C 2.94 5.87 0.12; C 1.67 6.40 0.36; H 1.55 7.20 1.10; C 0.68 4.43 2.48; C 0.91 5.10 3.48; H 1.09 5.72 4.33"}}, {"copies": 15, "per_nm²": 14.1, "mean_of_all_copies_eV": {"rev-vdW-DF2": 3.78, "r²SCAN+rVV10": 4.1, "optB88-vdW": 3.72, "RPBE": 4.48}, "in_rev-vdW-DF2": {"copies_by_their_bonds": {"C to 1 Si": 6, "C to 2 Mo and 1 Si; C to 2 Mo and 3 Si": 3, "C to 1 Mo and 2 Si (×2)": 2, "C to 1 Mo and 2 Si; C to 2 Si": 2, "C to 1 Mo and 1 Si; C to 1 Mo and 2 Si": 1, "C to 1 Mo and 3 Si; C to 2 Si": 1}, "bonds_to_the_slab_Å": {"C–Mo": "2.06 to 2.42", "C–Si": "1.79 to 2.42"}, "to_the_nearest_other_copy_Å": "2.60 to 2.99", "mean_bader_charge_e": -1.85, "work_function_eV": 3.22, "largest_move_of_a_slab_atom_Å": 1.33, "the_last_copy_is_bonded": "C to 1 Mo and 2 Si; C to 2 Si", "the_last_copy's_wavenumbers_cm-1": "375 497 570 637 731 864 1072 1148 2913", "structure_Å": "C 8.15 4.44 -0.14; C 9.38 4.94 0.26; H 9.62 4.96 1.34; C 2.42 2.27 0.12; C 2.09 0.85 0.29; H 1.99 0.49 1.34; C 5.08 1.03 -0.12; C 6.36 1.46 0.23; H 6.62 1.48 1.31; C 1.02 2.93 2.85; C 0.74 2.67 4.01; H 0.50 2.43 5.02; C 7.46 5.27 2.64; C 7.99 5.56 3.70; H 8.45 5.83 4.62; C 7.15 9.80 2.85; C 6.89 9.50 4.00; H 6.68 9.21 5.01; C 8.48 9.21 0.09; C 8.12 7.68 0.44; H 7.54 7.52 1.37; C 2.83 5.69 0.22; C 1.59 5.18 0.91; H 1.37 5.67 1.87; C 5.88 9.21 0.25; C 4.63 8.65 0.90; H 4.45 9.05 1.92; C 5.43 5.61 0.13; C 5.14 4.07 0.82; H 4.52 4.29 1.72; C 4.33 1.83 2.56; C 4.59 1.43 3.67; H 4.82 1.09 4.66; C 0.02 8.51 2.56; C 0.50 8.64 3.67; H 0.91 8.77 4.65; C 0.86 7.82 -0.19; C 2.08 8.35 0.23; H 2.29 8.35 1.31; C 4.05 6.37 2.79; C 3.80 6.05 3.94; H 3.59 5.76 4.95; C 10.12 2.29 0.29; C 8.86 1.81 0.92; H 8.62 2.30 1.88"}}], "denser_layers": "With 16 copies PET-MAD's relaxations left no such layer: two copies came within bonding distance (26 starts); one of the slab's atoms left its site (6 starts). DFT didn't try that count. So the last row is where the search ended, and a real layer may saturate before or after it.", "unevenness": "In rev-vdW-DF2 these counts lie above patches of a thinner and a denser layer: 6 (0.37 eV a cell). Either the copies gather into islands, or the denser layer rebuilds the face, or the cell or the search missed a lower arrangement.", "whether_the_methods_agree_on_further_copies": {"margin_eV": 0.05, "on_each_member's_sign": {"agree": 6, "disagree": 0}, "on_each_pair's_order": {"agree": 14, "disagree": 0, "too_close_to_tell": 1}}, "doubts": ["Some of these results are doubtful; see the notes after them."], "notes_on_the_results": {"doubts": ["With 9, 10, 13, 15 in the cell, atoms of the slab move by up to 1.6 Å, which the listed structures don't show. So those energies include a lifting of atoms or a rebuilding of the face, which wasn't searched for itself. They can lie several eV a cell above the lowest, so no further copy's energy is listed between such a row and the next."]}, "run_times": ["a search for a fragment's layers with the learned potential PET-MAD (114 atoms): 5,203 s on 16 vCPUs (AMD EPYC).", "anneals by molecular dynamics, and relaxations with a learned potential, and not DFT, 10 runs (63 to 105 atoms): 56 to 178 s each on one shared H100.", "relaxations with a learned potential, and not DFT, 10 runs (63 to 105 atoms): 1 to 3 s each on one shared H100.", "rev-vdW-DF2 relaxation of a slab in our DFT code, 35 runs (60 to 105 atoms): 35 to 396 s each on 16 vCPUs (AMD EPYC, Intel Xeon).", "rev-vdW-DF2 single point on a slab in our DFT code, with a search for lower electronic states, 12 runs (60 to 105 atoms): 21 to 842 s each on 16 vCPUs (AMD EPYC, Intel Xeon).", "r²SCAN+rVV10 single point on a slab in our DFT code, with a search for lower electronic states, 11 runs (60 to 105 atoms): 71 to 191 s each on 16 vCPUs (AMD EPYC, Intel Xeon).", "optB88-vdW single point on a slab in our DFT code, with a search for lower electronic states, 11 runs (60 to 105 atoms): 27 to 258 s each on 16 vCPUs (AMD EPYC, Intel Xeon).", "RPBE single point on a slab in our DFT code, with a search for lower electronic states, 11 runs (60 to 105 atoms): 22 to 218 s each on 16 vCPUs (AMD EPYC, Intel Xeon).", "rev-vdW-DF2 force constants of an adsorbate by finite differences in our DFT code, 10 runs (63 to 105 atoms): 171 to 725 s each on 16 vCPUs (AMD EPYC, Intel Xeon)."]}